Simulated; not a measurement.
{"formula": "Ti2AgGa", "space_group": "P4/mmm", "property": "relaxed structure and formation energy", "method": {"name": "r²SCAN", "program": "dft", "known_error": "On alloys and other crystals with few anions or none in our tests, it missed measured formation enthalpies by 0.05 eV per atom and volumes by 1.5% on average. Its competing phases and elements may have used any of our builds. Put on one zero, their energies agreed within 0.13 meV per atom in nine of ten, but about one magnetic run in fifty ended in another state."}, "notes": ["A learned potential took the relaxation's first steps, and DFT finished it. No distortion of lower symmetry was looked for, except any that an order of spins or orbitals brings, so the crystal may be unstable against one.", "The hull is built from a list of measured and predicted phases of these elements, in the same method. Most of those were relaxed by a learned potential and then loosely by DFT, which in a few left the potential's cell as it was.", "In our tests the cohesive energies of 22 transition metals missed by 0.4 eV per atom on average, and a compound carries its elements' errors in proportion.", "The states at the Fermi level are averaged over about 0.1 eV.", "The formation energy is relative to ω-Ti (lower in r²SCAN than its usual form), fcc Ag and α-Ga.", "Our list of phases has no other structure of this formula, so none was compared.", "r²SCAN can give a metal moments that are too large, or that the real one lacks, and can choose the wrong order."], "caution": "Some of these results are doubtful; see the notes after them.", "structure": {"cell": {"a": 2.857, "c": 7.981}, "sites": [["Ti", "2g", 0, 0, 0.2617], ["Ag", "1c", 0.5, 0.5, 0], ["Ga", "1d", 0.5, 0.5, 0.5]], "relaxed_in": "r²SCAN", "before_relaxation": {"source": "a calculated one from the Alexandria database", "space_group": "P4/mmm", "cell": {"a": 2.882, "c": 7.922}, "sites": [["Ti", "2g", 0, 0, 0.2625], ["Ag", "1c", 0.5, 0.5, 0], ["Ga", "1d", 0.5, 0.5, 0.5]]}}, "values": {"formation_energy_eV_per_atom": -0.245, "energy_above_hull_meV_per_atom": 103, "cohesive_energy_eV_per_atom": 4.01, "band_gap_eV": 0.0, "states_at_fermi_level_per_eV_per_atom": 0.66, "unenhanced_sommerfeld_coefficient_mJ_per_K2_per_mol_of_atoms": 1.56, "density_g_per_cm3": 6.97, "volume_Å3_per_atom": 16.29, "magnetic_order": "antiferromagnetic", "kind_of_order_is_decided_in_this_method": true, "net_moment_μB_per_formula_unit": 0.0, "dimensions_of_bonding": 3, "is_polar": false, "nearest_neighbours_Å": {"Ti–Ga": 2.77, "Ag–Ag": 2.86}, "neighbours": {"Ti": "4 Ga at 2.77 Å, 4 Ti at 2.86 Å and 4 Ag at 2.91 Å [cuboctahedron]", "Ag": "4 Ag at 2.86 Å and 8 Ti at 2.91 Å [cuboctahedron]", "Ga": "8 Ti at 2.77 Å and 4 Ga at 2.86 Å [cuboctahedron]"}, "shortest_distances_of_other_pairs_Å": {"Ag–Ga": 3.99}, "lowest_mixture_of_other_formulas": [{"formula": "Ti5Ga3", "space_group": "I4/mcm", "share_of_atoms": 0.667, "formation_energy_eV_per_atom": -0.507, "structure_is_from": "the Materials Project"}, {"formula": "TiAg", "space_group": "P4/nmm", "share_of_atoms": 0.167, "formation_energy_eV_per_atom": -0.054, "structure_is_from": "the Materials Project"}, {"formula": "Ag", "share_of_atoms": 0.167}], "energy_above_that_mixture_meV_per_atom": 103}, "notes_on_the_results": {"notes": ["In its magnetic order, a distortion strains the crystal by up to 0.4% and shifts atoms by up to 0.02 Å, which is averaged out in the structure that is given."]}, "run_times": {"relaxation_and_ground_state": ["The learned potential PET-MAD, first guess at the structure, which DFT may not use (4 atoms): 19 s on 4 vCPUs (AMD EPYC).", "r²SCAN single point, 15 runs: from 3 s (4 atoms, 432 k-points, light settings) to 46 s (8 atoms, 288 k-points, spin-polarised, light settings) on 4 vCPUs, summing to 3.8 min.", "r²SCAN single point, 4 runs (spin-polarised): from 9 s (16 atoms, 180 k-points, light settings) to 52 s (16 atoms, 864 k-points) on 16 vCPUs, summing to 88 s.", "r²SCAN relaxation, 2 runs (4 atoms, 588 k-points, spin-polarised): 13 s (6 steps) and 36 s (4 steps) on 4 vCPUs.", "r²SCAN relaxation, 6 runs (spin-polarised): from 9 s (8 atoms, 300 k-points, 5 steps) to 81 s (16 atoms, 864 k-points, 5 steps) on 16 vCPUs, summing to 3.5 min.", "r²SCAN single point, 2 runs (8 atoms, 216 k-points, spin-polarised, light settings): 20 to 35 s each on 4 vCPUs.", "r²SCAN single point with band energies (16 atoms, 864 k-points, bands at 156 k-points, spin-polarised): 61 s on 16 vCPUs (AMD EPYC).", "Together these used 2.0 vCPU-hours."]}}